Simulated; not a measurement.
{"material": "amorphous Hf₀.₈P₀.₂O₁.₈N₀.₂ on monolayer MoS₂", "family": "amorphous insulators on monolayer channels", "design": {"channel": "MoS2", "host": "Hf", "guest": "P", "share": 0.2, "nitrogen": 0.1}, "what": "one cell of amorphous Hf₀.₈P₀.₂O₁.₈N₀.₂", "formula": "Hf28N7O63P7", "method": "Quenched from the melt with the learned potential PET-MAD, which also gave the vibrations, and relaxed with its cell in r²SCAN (our DFT code). The gap with vibrations is from one snapshot, so its difference from the gap at rest is noisy. A gap is at Γ. It passes over one filled level for every 20 anions, and up to as many empty ones that are spread over fewer than ten atoms. The optical permittivity is from r²SCAN in VASP.", "check_against_measurements": {"summary": "This method failed its check, against 20 barriers for holes by photoemission on MoS₂ and WS₂ of one or more layers. A change of insulator was 1.31 eV off (root mean square), where 0.5 was allowed and predicting no change gives 1.28. The values were 1.0 eV off, and the worst, one each of TiO₂ and ZnO, 2.5 eV. Three changes of channel on silica were 0.95 eV off, against 0.57. Six conduction edges by internal photoemission were from 0.4 eV too low to 1.4 eV too high. These figures are from before hydrogen was tethered to the anions in the melt. The channel's gap, which the barrier for electrons subtracts, is unchecked, as are the density, the permittivity and the bonds.", "properties": {}}, "caveats": ["By our own rule, a cell is partly crystallised if its cations' strongest Bragg peak is over half a perfect crystal's. Glassy ones have 0.15 to 0.4 of it, and some lie between.", "The hybrid's gaps of these glasses can miss those of real films by about 2 eV either way. Silica's is 9.9 eV against a measured 8.9 (Afanas'ev and Stesmans, 2000)."], "quench_ps": 13.8, "partly_crystallised": false, "density_g_cm3": 6.709, "optical_permittivity_zz": 3.297, "gap_ev": {"r2scan": 4.305, "hse06": 5.258, "dielectric_dependent_pbe0": 6.479, "dielectric_dependent_pbe0_with_vibrations": 6.376}, "cations": {"Hf": {"anions_around": 6.107, "median_bond_angstrom": 2.107}, "P": {"anions_around": 4.0, "median_bond_angstrom": 1.555}}, "largest_force_left_ev_angstrom": 0.046, "structure_from_learned_potential": {"lattice_angstrom": [[11.59, 0.0, 0.0], [0.0, 11.59, 0.0], [0.0, 0.0, 11.59]], "sites_fractional": [["O", 0.9508, 0.7646, 0.7972], ["Hf", 0.1773, 0.2275, 0.2264], ["Hf", 0.9497, 0.1459, 0.0111], ["O", 0.2922, 0.5451, 0.8789], ["Hf", 0.2782, 0.6611, 0.4922], ["Hf", 0.6493, 0.0747, 0.3308], ["O", 0.0594, 0.2606, 0.3581], ["O", 0.604, 0.8053, 0.7164], ["O", 0.5643, 0.8912, 0.0483], ["N", 0.2946, 0.6222, 0.6737], ["O", 0.7299, 0.4669, 0.9895], ["O", 0.7378, 0.7895, 0.8885], ["O", 0.7219, 0.7021, 0.1359], ["P", 0.7662, 0.4179, 0.3108], ["O", 0.9647, 0.4273, 0.5341], ["P", 0.0018, 0.2282, 0.7309], ["Hf", 0.135, 0.2271, 0.5121], ["Hf", 0.8903, 0.4854, 0.6709], ["Hf", 0.5609, 0.8383, 0.5381], ["Hf", 0.3293, 0.2298, 0.7218], ["O", 0.1922, 0.0486, 0.2497], ["O", 0.7413, 0.3232, 0.4037], ["O", 0.4668, 0.4329, 0.0526], ["O", 0.5374, 0.9743, 0.4122], ["N", 0.709, 0.3669, 0.1909], ["Hf", 0.5349, 0.5691, 0.415], ["Hf", 0.5588, 0.8324, 0.8848], ["O", 0.1286, 0.2609, 0.7094], ["O", 0.6846, 0.9574, 0.2098], ["P", 0.3415, 0.5253, 0.7554], ["O", 0.4208, 0.8335, 0.2149], ["O", 0.2789, 0.6941, 0.311], ["O", 0.4757, 0.5339, 0.7833], ["O", 0.9299, 0.6348, 0.9686], ["O", 0.0116, 0.5582, 0.7805], ["Hf", 0.0163, 0.763, 0.474], ["O", 0.3484, 0.2703, 0.2057], ["Hf", 0.6319, 0.2856, 0.5425], ["Hf", 0.5173, 0.3172, 0.1676], ["O", 0.1029, 0.0589, 0.4469], ["O", 0.6377, 0.7768, 0.371], ["O", 0.6998, 0.1378, 0.6352], ["N", 0.4722, 0.9754, 0.6266], ["Hf", 0.8333, 0.026, 0.5767], ["Hf", 0.6409, 0.0532, 0.0526], ["O", 0.9881, 0.1387, 0.8302], ["O", 0.9035, 0.7536, 0.3562], ["O", 0.4364, 0.7304, 0.4829], ["O", 0.3346, 0.6652, 0.1041], ["Hf", 0.4253, 0.5771, 0.9871], ["O", 0.1137, 0.8679, 0.3562], ["O", 0.4149, 0.1486, 0.8343], ["O", 0.7465, 0.8728, 0.5557], ["O", 0.19, 0.7907, 0.5815], ["O", 0.8028, 0.0814, 0.0594], ["Hf", 0.7684, 0.6823, 0.4312], ["O", 0.4874, 0.6411, 0.2509], ["Hf", 0.4201, 0.0884, 0.4943], ["Hf", 0.7491, 0.6428, 0.9837], ["O", 0.6079, 0.0116, 0.8777], ["O", 0.5486, 0.4397, 0.5448], ["O", 0.566, 0.1443, 0.183], ["Hf", 0.6201, 0.5344, 0.6777], ["O", 0.2879, 0.9651, 0.4343], ["N", 0.6378, 0.6531, 0.5575], ["N", 0.7087, 0.5358, 0.355], ["O", 0.8986, 0.4382, 0.2968], ["O", 0.5697, 0.6644, 0.9586], ["O", 0.9711, 0.1619, 0.6167], ["O", 0.7933, 0.0737, 0.4199], ["Hf", 0.3298, 0.3741, 0.3659], ["P", 0.7415, 0.3506, 0.0541], ["Hf", 0.2452, 0.7647, 0.7813], ["O", 0.765, 0.5981, 0.763], ["O", 0.861, 0.3025, 0.026], ["O", 0.1254, 0.7047, 0.895], ["O", 0.1051, 0.6138, 0.4425], ["O", 0.643, 0.2669, 0.0164], ["N", 0.1616, 0.9263, 0.7687], ["O", 0.2893, 0.2089, 0.4152], ["O", 0.3188, 0.4015, 0.7209], ["O", 0.2543, 0.1144, 0.6086], ["O", 0.9926, 0.9157, 0.573], ["Hf", 0.1632, 0.9579, 0.5997], ["Hf", 0.6026, 0.8051, 0.2007], ["Hf", 0.5494, 0.0878, 0.7311], ["P", 0.0049, 0.6593, 0.8644], ["O", 0.1905, 0.4117, 0.2702], ["O", 0.0824, 0.2114, 0.0928], ["O", 0.4959, 0.4115, 0.3118], ["O", 0.3652, 0.521, 0.4489], ["N", 0.4732, 0.2195, 0.6239], ["O", 0.9287, 0.3318, 0.7582], ["Hf", 0.053, 0.4475, 0.3867], ["Hf", 0.9966, 0.9381, 0.8284], ["O", 0.7347, 0.4029, 0.6501], ["O", 0.888, 0.6723, 0.5771], ["Hf", 0.7789, 0.7776, 0.7111], ["O", 0.9994, 0.9813, 0.986], ["P", 0.3733, 0.7114, 0.2236], ["P", 0.1759, 0.9828, 0.3611], ["O", 0.843, 0.9509, 0.7435], ["O", 0.1895, 0.3872, 0.4938], ["O", 0.389, 0.787, 0.8631], ["O", 0.5467, 0.1934, 0.4158]]}, "structure_after_r2scan": {"lattice_angstrom": [[11.549, -0.086, 0.108], [-0.086, 11.544, -0.178], [0.108, -0.178, 11.737]], "sites_fractional": [["O", 0.95, 0.7693, 0.7922], ["Hf", 0.1783, 0.2209, 0.2278], ["Hf", 0.9503, 0.1485, 0.0107], ["O", 0.2876, 0.5375, 0.8793], ["Hf", 0.2794, 0.6546, 0.4972], ["Hf", 0.654, 0.0813, 0.3338], ["O", 0.0604, 0.2558, 0.361], ["O", 0.6042, 0.8245, 0.7183], ["O", 0.5683, 0.8884, 0.053], ["N", 0.2919, 0.6238, 0.6778], ["O", 0.7318, 0.4673, 0.989], ["O", 0.7353, 0.79, 0.8861], ["O", 0.721, 0.7041, 0.1315], ["P", 0.7667, 0.4142, 0.3103], ["O", 0.9652, 0.4222, 0.5333], ["P", 0.9994, 0.2329, 0.7312], ["Hf", 0.1356, 0.2295, 0.5126], ["Hf", 0.8892, 0.4855, 0.6681], ["Hf", 0.5601, 0.8412, 0.54], ["Hf", 0.3284, 0.2312, 0.7231], ["O", 0.1905, 0.0427, 0.2513], ["O", 0.7366, 0.3153, 0.3948], ["O", 0.4657, 0.4299, 0.0492], ["O", 0.546, 0.9753, 0.4167], ["N", 0.7108, 0.3714, 0.1879], ["Hf", 0.5375, 0.5705, 0.4136], ["Hf", 0.5589, 0.8344, 0.8886], ["O", 0.1263, 0.2674, 0.709], ["O", 0.6853, 0.9588, 0.2152], ["P", 0.3373, 0.5266, 0.7556], ["O", 0.4215, 0.8274, 0.2197], ["O", 0.2817, 0.6838, 0.3153], ["O", 0.4725, 0.5387, 0.7827], ["O", 0.9278, 0.6433, 0.9608], ["O", 0.0106, 0.5632, 0.7739], ["Hf", 0.0191, 0.7595, 0.4765], ["O", 0.3503, 0.2651, 0.2037], ["Hf", 0.6314, 0.2841, 0.5449], ["Hf", 0.5179, 0.3176, 0.1635], ["O", 0.1048, 0.0579, 0.449], ["O", 0.6347, 0.7664, 0.3717], ["O", 0.6967, 0.1334, 0.6376], ["N", 0.4624, 0.975, 0.6252], ["Hf", 0.831, 0.0266, 0.5774], ["Hf", 0.6421, 0.0528, 0.0576], ["O", 0.9853, 0.1466, 0.8299], ["O", 0.9091, 0.7458, 0.3596], ["O", 0.4367, 0.7292, 0.4859], ["O", 0.3369, 0.6573, 0.1075], ["Hf", 0.4231, 0.5705, 0.9839], ["O", 0.1162, 0.8635, 0.3599], ["O", 0.4076, 0.1487, 0.8335], ["O", 0.7494, 0.8689, 0.5506], ["O", 0.1967, 0.7921, 0.5817], ["O", 0.8043, 0.0842, 0.0654], ["Hf", 0.7694, 0.6846, 0.4347], ["O", 0.4893, 0.6354, 0.2509], ["Hf", 0.4203, 0.088, 0.495], ["Hf", 0.7463, 0.644, 0.9792], ["O", 0.5977, 0.0158, 0.8855], ["O", 0.551, 0.4383, 0.5417], ["O", 0.5698, 0.1467, 0.1872], ["Hf", 0.6171, 0.5341, 0.6749], ["O", 0.291, 0.9665, 0.4293], ["N", 0.6376, 0.6577, 0.5646], ["N", 0.7125, 0.5327, 0.3612], ["O", 0.9005, 0.432, 0.2979], ["O", 0.5667, 0.6624, 0.9572], ["O", 0.9696, 0.1623, 0.6188], ["O", 0.7946, 0.0756, 0.4244], ["Hf", 0.3322, 0.3713, 0.3648], ["P", 0.7439, 0.3531, 0.0527], ["Hf", 0.2474, 0.776, 0.7772], ["O", 0.761, 0.5987, 0.7619], ["O", 0.864, 0.3059, 0.0228], ["O", 0.1258, 0.7121, 0.8864], ["O", 0.1066, 0.6102, 0.4464], ["O", 0.6451, 0.2663, 0.0161], ["N", 0.1626, 0.9354, 0.7651], ["O", 0.2912, 0.2085, 0.4153], ["O", 0.3195, 0.4031, 0.7119], ["O", 0.2548, 0.1195, 0.6065], ["O", 0.9955, 0.9148, 0.5766], ["Hf", 0.1662, 0.9592, 0.598], ["Hf", 0.604, 0.8056, 0.2041], ["Hf", 0.5432, 0.0844, 0.7343], ["P", 0.0041, 0.6663, 0.8576], ["O", 0.1924, 0.4056, 0.2719], ["O", 0.0823, 0.2068, 0.0974], ["O", 0.4975, 0.4114, 0.3083], ["O", 0.3703, 0.517, 0.4533], ["N", 0.4763, 0.2179, 0.6285], ["O", 0.9243, 0.336, 0.7568], ["Hf", 0.0532, 0.4436, 0.3859], ["Hf", 0.994, 0.9447, 0.8196], ["O", 0.7335, 0.4018, 0.6469], ["O", 0.8875, 0.6716, 0.5775], ["Hf", 0.7752, 0.7782, 0.7091], ["O", 0.9962, 0.9845, 0.9763], ["P", 0.3751, 0.7032, 0.2267], ["P", 0.177, 0.9804, 0.3622], ["O", 0.8379, 0.9529, 0.7405], ["O", 0.1903, 0.3894, 0.4918], ["O", 0.3886, 0.7926, 0.8619], ["O", 0.5434, 0.1944, 0.4184]]}, "run_times": ["r²SCAN and HSE06 on the channel in our DFT code, 2 runs (3 to 12 atoms): 8 to 30 s each on 16 vCPUs (AMD EPYC, Intel Xeon).", "melt, quench and vibrations of the glass with PET-MAD, 6 runs (105 atoms): 2,264 to 3,047 s each on 4 vCPUs (AMD EPYC).", "r²SCAN relaxation of the glass in our DFT code, 6 runs (105 atoms): 192 to 1,246 s each on 16 vCPUs (AMD EPYC, Intel Xeon).", "levels of the glass in our DFT code, once with HSE06 and twice with dielectric-dependent PBE0, 6 runs (105 atoms): 442 to 782 s each on 16 vCPUs (AMD EPYC).", "melt and quench of the film with PET-MAD, 16 runs (126 atoms): 1,918 to 2,614 s each on 4 vCPUs (AMD EPYC).", "relaxation of the sheet on the film with PET-MAD and D3, 16 runs (162 atoms): 394 to 1,033 s each on 4 vCPUs (AMD EPYC, Intel Xeon).", "r²SCAN+rVV10 relaxation of the stack in our DFT code, 16 runs (162 atoms): 95 to 273 s each on 16 vCPUs (AMD EPYC)."]}